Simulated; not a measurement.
{"formula": "BrCl", "space_group": "Cmcm", "property": "Pockels effect", "method": {"name": "the symmetry of the structure as r²SCAN+rVV10 relaxed it, within 0.03 Å", "program": "dft", "known_error": "It is exact for that structure, but the relaxation can lose a weak distortion, and can't find one that the starting structure's symmetry forbids."}, "notes": ["The remaining notes are on the crystal's structure and ground state.", "The gap of a halide in r²SCAN+rVV10 is typically 25 to 35% too narrow, by our tests."], "values": {"largest_r_pm_per_V": 0.0, "largest_n3r_pm_per_V": 0.0, "largest_n3r_over_the_permittivity_along_the_field_pm_per_V": 0.0}, "structure": {"cell": {"a": 6.391, "b": 4.568, "c": 7.703}, "sites": [["Br", "4a", 0, 0, 0], ["Cl", "4c", 0, 0.3131, 0.25]], "relaxed_in": "r²SCAN+rVV10", "starting_structure": "a calculated one from the Materials Project"}, "ground_state": {"method": "r²SCAN+rVV10", "program": "dft", "energy_above_hull_meV_per_atom": 0, "magnetic_order": "none"}, "notes_on_the_results": {"notes": ["It is zero, since the crystal has an inversion centre.", "The remaining notes are on the crystal's structure and ground state.", "The crystal's relaxation began in space group Cmc2_1 with 4 atoms in the primitive cell, and ended within 0.03 Å of the higher symmetry of space group Cmcm."]}}